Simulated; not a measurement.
{"formula": "LiGaAs2O7", "space_group": "C2", "property": "effective masses", "method": {"name": "r²SCAN without spin–orbit coupling or phonons, as the bare bands' conductivity masses, averaged over each edge's carriers at 300 K", "program": "The DFT code and BoltzTraP2 26.3.1", "known_error": "We have no test on bands as narrow as its holes', whose masses depend strongly on the functional, and whose real carriers often hop as small polarons, while in our tests the electrons' masses of 12 semiconductors were 8% off HSE06's."}, "notes": ["A carrier's mass is the harmonic mean over directions.", "The distance to the next band is the least at one k-point, among the states within 0.1 eV of the edge.", "Coordinates of k are in the reciprocal axes of the conventional cell.", "The remaining notes are on the crystal's structure and ground state.", "The gap in r²SCAN is typically 20 to 30% too narrow, by our tests."], "values": {"electron_mass_mₑ": 0.4, "electron_masses_by_direction_mₑ": {"at 21° from c": 0.36, "at 21° from the normal to the bc plane": 0.41, "along b": 0.42}, "electron_density_of_states_mass_mₑ": 0.39, "effective_density_of_conduction_states_at_300_K_per_cm3": 6.2e+18, "conduction_bottom_at": "Γ", "distance_to_the_next_conduction_band_eV": 3.55, "hole_mass_mₑ": 3.9, "hole_masses_by_direction_mₑ": {"along b": 2.3, "at 9° from the normal to the ab plane": 4.0, "at 9° from a": 12}, "hole_density_of_states_mass_mₑ": 5.5, "effective_density_of_valence_states_at_300_K_per_cm3": 3.3e+20, "valence_top_at": "zone-boundary point k = (0, 0, 0.5)", "distance_to_the_next_valence_band_eV": 0.17}, "structure": {"cell": {"a": 6.654, "b": 8.191, "c": 4.703, "beta": 104.17}, "sites": [["Li", "2a", 0, 0, 0], ["Ga", "2a", 0, 0.3752, 0], ["As", "4c", 0.2151, 0.7152, 0.4065], ["O", "2b", 0, 0.8014, 0.5], ["O", "4c", 0.1067, 0.1946, 0.2736], ["O", "4c", 0.1631, 0.5308, 0.2633], ["O", "4c", 0.25, 0.3578, 0.8336]], "relaxed_in": "r²SCAN", "starting_structure": "a calculated one from the Materials Project"}, "ground_state": {"method": "r²SCAN", "program": "dft", "energy_above_hull_meV_per_atom": 0, "magnetic_order": "none"}, "run_times": {"this_property": ["r²SCAN single point with band energies, 3 runs (11 atoms, 80 k-points): from 7 s (bands at 1 k-point) to 16 s (bands at 125 k-points) on 4 vCPUs (AMD EPYC), summing to 38 s.", "r²SCAN single point with band energies, 3 runs (11 atoms, 80 k-points): from 8 s (bands at 320 k-points) to 12 s (bands at 300 k-points) on 16 vCPUs (AMD EPYC), summing to 29 s.", "BoltzTraP2, band interpolation and Boltzmann transport (11 atoms, 5 bands, 509 irreducible k-points): 11 s on 4 vCPUs (AMD EPYC).", "Together these used 11 vCPU-minutes."]}}